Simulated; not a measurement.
{"series": "Guests on sites of Re at the I2 stacking fault on (0 0 0 1) in hcp Re", "what_changes": "the guest", "about": "These values are gathered from the members' own records, and the series may have further members that aren't given here. A pair of members is compared in the methods that have both. The methods disagree on it if two put it in opposite orders, each by more than any stated margin, and it's otherwise too close to tell if one is within that margin. Signs are counted likewise. A percentage is null where the mean size is within the margin. Agreement between methods doesn't show that they're right.", "quantities": [{"quantity": "the segregation energy on the site nearest the fault's middle, in eV", "methods_and_checks": [{"for": ["a vacancy of Re"], "about": "Each energy is against a site far from the fault, and is negative where the fault binds the guest. r²SCAN relaxed a member in our DFT code, with plane waves and PAW, and any other functional is a single point on that structure, scaled to its own volume but for HSE06 and TASK. These segregation energies haven't been checked against measurements."}, {"for": ["Li on a site of Re", "Be on a site of Re", "Mg on a site of Re", "Al on a site of Re", "Si on a site of Re", "P on a site of Re", "S on a site of Re", "Ca on a site of Re", "Sc on a site of Re", "Ti on a site of Re", "V on a site of Re", "Cr on a site of Re", "Mn on a site of Re", "Fe on a site of Re", "Co on a site of Re", "Ni on a site of Re", "Cu on a site of Re", "Zn on a site of Re", "Ga on a site of Re", "Ge on a site of Re", "As on a site of Re", "Se on a site of Re", "Y on a site of Re", "Zr on a site of Re", "Nb on a site of Re", "Mo on a site of Re", "Ru on a site of Re", "Rh on a site of Re", "Pd on a site of Re", "Ag on a site of Re", "Cd on a site of Re", "In on a site of Re", "Sn on a site of Re", "Sb on a site of Re", "Te on a site of Re", "La on a site of Re", "Hf on a site of Re", "Ta on a site of Re", "W on a site of Re", "Os on a site of Re", "Ir on a site of Re", "Pt on a site of Re", "Au on a site of Re", "Pb on a site of Re", "Bi on a site of Re"], "about": "Each energy is against a site far from the fault, and is negative where the fault binds the guest. r²SCAN relaxed a member in our DFT code, with plane waves and PAW, and any other functional is a single point on that structure, scaled to its own volume but for HSE06 and TASK. No segregation energy has been checked directly. The changes that they imply in an intrinsic fault's energy missed their check against four measured alloys of Cu and Ag, with 5 to 10% of solute: all fell, as measured, but the median error was 75% (8 mJ/m²), and the three of Cu fell too far."}], "members": [{"member": "a vacancy of Re", "note": "The two farthest sites differ by 0.020 eV, or 38% of the largest energy near the fault, so the reference is that uncertain.", "r2SCAN": -0.047, "PBEsol": -0.002, "RPBE": -0.018}, {"member": "Li on a site of Re", "r2SCAN": -0.054, "PBEsol": 0.004, "RPBE": -0.026}, {"member": "Be on a site of Re", "note": "The two farthest sites differ by 0.031 eV, or 15% of the largest energy near the fault, so the reference is that uncertain.", "r2SCAN": 0.211, "PBEsol": 0.203, "RPBE": 0.189}, {"member": "Mg on a site of Re", "r2SCAN": -0.239, "PBEsol": -0.165, "RPBE": -0.199}, {"member": "Al on a site of Re", "note": "The two farthest sites differ by 0.033 eV, or 34% of the largest energy near the fault, so the reference is that uncertain.", "r2SCAN": 0.052, "PBEsol": 0.053, "RPBE": 0.04}, {"member": "Si on a site of Re", "note": "The two farthest sites differ by 0.045 eV, or 14% of the largest energy near the fault, so the reference is that uncertain.", "r2SCAN": 0.327, "PBEsol": 0.263, "RPBE": 0.261}, {"member": "P on a site of Re", "note": "The two farthest sites differ by 0.053 eV, or 11% of the largest energy near the fault, so the reference is that uncertain.", "r2SCAN": 0.497, "PBEsol": 0.395, "RPBE": 0.391}, {"member": "S on a site of Re", "note": "The two farthest sites differ by 0.052 eV, or 17% of the largest energy near the fault, so the reference is that uncertain. The guest lies 0.49 Å off its site at the reference, and not every direction was tried at each site. ", "r2SCAN": 0.31, "PBEsol": 0.263, "RPBE": 0.218}, {"member": "Ca on a site of Re", "r2SCAN": -0.881, "PBEsol": -0.758, "RPBE": -0.787}, {"member": "Sc on a site of Re", "r2SCAN": -0.741, "PBEsol": -0.627, "RPBE": -0.645}, {"member": "Ti on a site of Re", "r2SCAN": -0.522, "PBEsol": -0.454, "RPBE": -0.455}, {"member": "V on a site of Re", "r2SCAN": -0.376, "PBEsol": -0.327, "RPBE": -0.323}, {"member": "Cr on a site of Re", "note": "In PBEsol the largest moments at the main sites are 0, 0 and 0 μB, unlike r²SCAN's, so its energies are of another magnetic state. In RPBE the largest moments at the main sites are 0.94, 0 and 0.95 μB, unlike r²SCAN's, so its energies are of another magnetic state.", "r2SCAN": -0.144, "PBEsol": -0.202, "RPBE": -0.194}, {"member": "Mn on a site of Re", "note": "In PBEsol the largest moments at the main sites are 1.25, 1.64 and 1.51 μB, unlike r²SCAN's, so its energies are of another magnetic state. In RPBE the largest moments at the main sites are 2.05, 2.13 and 2.19 μB, unlike r²SCAN's, so its energies are of another magnetic state.", "r2SCAN": -0.124, "PBEsol": -0.07, "RPBE": -0.109}, {"member": "Fe on a site of Re", "note": "In PBEsol the largest moments at the main sites are 0, 1.17 and 0.32 μB, unlike r²SCAN's, so its energies are of another magnetic state. In RPBE the largest moments at the main sites are 1.14, 1.67 and 1.46 μB, unlike r²SCAN's, so its energies are of another magnetic state.", "r2SCAN": -0.125, "PBEsol": 0.061, "RPBE": -0.014}, {"member": "Co on a site of Re", "r2SCAN": 0.12, "PBEsol": 0.134, "RPBE": 0.12}, {"member": "Ni on a site of Re", "r2SCAN": 0.155, "PBEsol": 0.165, "RPBE": 0.148}, {"member": "Cu on a site of Re", "r2SCAN": 0.164, "PBEsol": 0.166, "RPBE": 0.144}, {"member": "Zn on a site of Re", "note": "The two farthest sites differ by 0.026 eV, or 19% of the largest energy near the fault, so the reference is that uncertain.", "r2SCAN": 0.136, "PBEsol": 0.138, "RPBE": 0.104}, {"member": "Ga on a site of Re", "note": "The two farthest sites differ by 0.035 eV, or 20% of the largest energy near the fault, so the reference is that uncertain.", "r2SCAN": 0.177, "PBEsol": 0.156, "RPBE": 0.126}, {"member": "Ge on a site of Re", "note": "The two farthest sites differ by 0.045 eV, or 16% of the largest energy near the fault, so the reference is that uncertain.", "r2SCAN": 0.286, "PBEsol": 0.228, "RPBE": 0.208}, {"member": "As on a site of Re", "note": "The two farthest sites differ by 0.052 eV, or 14% of the largest energy near the fault, so the reference is that uncertain.", "r2SCAN": 0.365, "PBEsol": 0.28, "RPBE": 0.26}, {"member": "Se on a site of Re", "note": "The two farthest sites differ by 0.056 eV, or 18% of the largest energy near the fault, so the reference is that uncertain.", "r2SCAN": 0.313, "PBEsol": 0.233, "RPBE": 0.2}, {"member": "Y on a site of Re", "r2SCAN": -0.945, "PBEsol": -0.825, "RPBE": -0.848}, {"member": "Zr on a site of Re", "r2SCAN": -0.758, "PBEsol": -0.655, "RPBE": -0.663}, {"member": "Nb on a site of Re", "note": "r²SCAN in VASP gave no result, as its run crashed, or ran out of time or memory.", "r2SCAN": -0.485, "PBEsol": -0.423, "RPBE": -0.419}, {"member": "Mo on a site of Re", "r2SCAN": -0.226, "PBEsol": -0.201, "RPBE": -0.197}, {"member": "Ru on a site of Re", "r2SCAN": 0.151, "PBEsol": 0.144, "RPBE": 0.136}, {"member": "Rh on a site of Re", "r2SCAN": 0.216, "PBEsol": 0.207, "RPBE": 0.193}, {"member": "Pd on a site of Re", "r2SCAN": 0.197, "PBEsol": 0.189, "RPBE": 0.171}, {"member": "Ag on a site of Re", "r2SCAN": 0.112, "PBEsol": 0.117, "RPBE": 0.086}, {"member": "Cd on a site of Re", "note": "The two farthest sites differ by 0.020 eV, or 37% of the largest energy near the fault, so the reference is that uncertain.", "r2SCAN": -0.025, "PBEsol": 0.012, "RPBE": -0.042}, {"member": "In on a site of Re", "note": "The two farthest sites differ by 0.030 eV, or 33% of the largest energy near the fault, so the reference is that uncertain.", "r2SCAN": -0.086, "PBEsol": -0.049, "RPBE": -0.101}, {"member": "Sn on a site of Re", "note": "The two farthest sites differ by 0.040 eV, or 30% of the largest energy near the fault, so the reference is that uncertain.", "r2SCAN": -0.034, "PBEsol": -0.03, "RPBE": -0.066}, {"member": "Sb on a site of Re", "note": "The two farthest sites differ by 0.049 eV, or 28% of the largest energy near the fault, so the reference is that uncertain.", "r2SCAN": 0.056, "PBEsol": 0.026, "RPBE": 0.0}, {"member": "Te on a site of Re", "note": "The two farthest sites differ by 0.055 eV, or 27% of the largest energy near the fault, so the reference is that uncertain.", "r2SCAN": 0.109, "PBEsol": 0.06, "RPBE": 0.033}, {"member": "La on a site of Re", "note": "The two farthest sites differ by 0.042 eV, or 9% of the largest energy near the fault, so the reference is that uncertain.", "r2SCAN": -0.483, "PBEsol": -0.397, "RPBE": -0.481}, {"member": "Hf on a site of Re", "r2SCAN": -0.731, "PBEsol": -0.636, "RPBE": -0.647}, {"member": "Ta on a site of Re", "r2SCAN": -0.488, "PBEsol": -0.434, "RPBE": -0.43}, {"member": "W on a site of Re", "r2SCAN": -0.239, "PBEsol": -0.218, "RPBE": -0.211}, {"member": "Os on a site of Re", "r2SCAN": 0.194, "PBEsol": 0.179, "RPBE": 0.172}, {"member": "Ir on a site of Re", "r2SCAN": 0.301, "PBEsol": 0.278, "RPBE": 0.266}, {"member": "Pt on a site of Re", "r2SCAN": 0.31, "PBEsol": 0.282, "RPBE": 0.266}, {"member": "Au on a site of Re", "r2SCAN": 0.24, "PBEsol": 0.211, "RPBE": 0.189}, {"member": "Pb on a site of Re", "note": "The two farthest sites differ by 0.039 eV, or 28% of the largest energy near the fault, so the reference is that uncertain.", "r2SCAN": -0.123, "PBEsol": -0.109, "RPBE": -0.163}, {"member": "Bi on a site of Re", "note": "The two farthest sites differ by 0.048 eV, or 26% of the largest energy near the fault, so the reference is that uncertain.", "r2SCAN": -0.139, "PBEsol": -0.139, "RPBE": -0.187}], "agreement": {"margin": 0.01, "all methods": {"on_each_member's_sign": {"agree": 41, "disagree": 2, "too_close_to_tell": 3}, "on_each_pair's_order": {"agree": 973, "disagree": 21, "too_close_to_tell": 41}}, "PBEsol against r2SCAN": {"on_each_member's_sign": {"agree": 42, "disagree": 2, "too_close_to_tell": 2}, "on_each_pair's_order": {"agree": 983, "disagree": 13, "too_close_to_tell": 39}, "mean_difference": 0.0161, "mean_absolute_difference_as_percent_of_the_mean_size": 16.8, "mean_absolute_difference_in_changes_between_members_as_percent_of_their_mean_size": 17.2}, "RPBE against r2SCAN": {"on_each_member's_sign": {"agree": 45, "disagree": 0, "too_close_to_tell": 1}, "on_each_pair's_order": {"agree": 979, "disagree": 13, "too_close_to_tell": 43}, "mean_difference": -0.00626, "mean_absolute_difference_as_percent_of_the_mean_size": 17.5, "mean_absolute_difference_in_changes_between_members_as_percent_of_their_mean_size": 16.9}}}, {"quantity": "the segregation energy on the next site, 3.4 Å from the fault's middle, in eV", "methods_and_checks": [{"for": ["a vacancy of Re"], "about": "Each energy is against a site far from the fault, and is negative where the fault binds the guest. r²SCAN relaxed a member in our DFT code, with plane waves and PAW, and any other functional is a single point on that structure, scaled to its own volume but for HSE06 and TASK. These segregation energies haven't been checked against measurements."}, {"for": ["Li on a site of Re", "Be on a site of Re", "Mg on a site of Re", "Al on a site of Re", "Si on a site of Re", "P on a site of Re", "S on a site of Re", "Ca on a site of Re", "Sc on a site of Re", "Ti on a site of Re", "V on a site of Re", "Cr on a site of Re", "Mn on a site of Re", "Fe on a site of Re", "Co on a site of Re", "Ni on a site of Re", "Cu on a site of Re", "Zn on a site of Re", "Ga on a site of Re", "Ge on a site of Re", "As on a site of Re", "Se on a site of Re", "Y on a site of Re", "Zr on a site of Re", "Nb on a site of Re", "Mo on a site of Re", "Ru on a site of Re", "Rh on a site of Re", "Pd on a site of Re", "Ag on a site of Re", "Cd on a site of Re", "In on a site of Re", "Sn on a site of Re", "Sb on a site of Re", "Te on a site of Re", "La on a site of Re", "Hf on a site of Re", "Ta on a site of Re", "W on a site of Re", "Os on a site of Re", "Ir on a site of Re", "Pt on a site of Re", "Au on a site of Re", "Pb on a site of Re", "Bi on a site of Re"], "about": "Each energy is against a site far from the fault, and is negative where the fault binds the guest. r²SCAN relaxed a member in our DFT code, with plane waves and PAW, and any other functional is a single point on that structure, scaled to its own volume but for HSE06 and TASK. No segregation energy has been checked directly. The changes that they imply in an intrinsic fault's energy missed their check against four measured alloys of Cu and Ag, with 5 to 10% of solute: all fell, as measured, but the median error was 75% (8 mJ/m²), and the three of Cu fell too far."}], "members": [{"member": "a vacancy of Re", "note": "The two farthest sites differ by 0.020 eV, or 38% of the largest energy near the fault, so the reference is that uncertain.", "r2SCAN": -0.052, "PBEsol": -0.018, "RPBE": -0.038}, {"member": "Li on a site of Re", "r2SCAN": -0.088, "PBEsol": -0.046, "RPBE": -0.067}, {"member": "Be on a site of Re", "note": "The two farthest sites differ by 0.031 eV, or 15% of the largest energy near the fault, so the reference is that uncertain.", "r2SCAN": 0.028, "PBEsol": 0.034, "RPBE": 0.026}, {"member": "Mg on a site of Re", "r2SCAN": -0.169, "PBEsol": -0.127, "RPBE": -0.144}, {"member": "Al on a site of Re", "note": "The two farthest sites differ by 0.033 eV, or 34% of the largest energy near the fault, so the reference is that uncertain.", "r2SCAN": -0.061, "PBEsol": -0.052, "RPBE": -0.057}, {"member": "Si on a site of Re", "note": "The two farthest sites differ by 0.045 eV, or 14% of the largest energy near the fault, so the reference is that uncertain.", "r2SCAN": 0.022, "PBEsol": 0.0, "RPBE": 0.004}, {"member": "P on a site of Re", "note": "The two farthest sites differ by 0.053 eV, or 11% of the largest energy near the fault, so the reference is that uncertain.", "r2SCAN": 0.074, "PBEsol": 0.021, "RPBE": 0.03}, {"member": "S on a site of Re", "note": "The two farthest sites differ by 0.052 eV, or 17% of the largest energy near the fault, so the reference is that uncertain. The guest lies 0.49 Å off its site at the reference, and not every direction was tried at each site. ", "r2SCAN": -0.057, "PBEsol": -0.076, "RPBE": -0.097}, {"member": "Ca on a site of Re", "r2SCAN": -0.501, "PBEsol": -0.429, "RPBE": -0.446}, {"member": "Sc on a site of Re", "r2SCAN": -0.373, "PBEsol": -0.312, "RPBE": -0.321}, {"member": "Ti on a site of Re", "r2SCAN": -0.249, "PBEsol": -0.204, "RPBE": -0.209}, {"member": "V on a site of Re", "r2SCAN": -0.143, "PBEsol": -0.114, "RPBE": -0.117}, {"member": "Cr on a site of Re", "note": "In PBEsol the largest moments at the main sites are 0, 0 and 0 μB, unlike r²SCAN's, so its energies are of another magnetic state. In RPBE the largest moments at the main sites are 0.94, 0 and 0.95 μB, unlike r²SCAN's, so its energies are of another magnetic state.", "r2SCAN": -0.054, "PBEsol": -0.036, "RPBE": -0.042}, {"member": "Mn on a site of Re", "note": "In PBEsol the largest moments at the main sites are 1.25, 1.64 and 1.51 μB, unlike r²SCAN's, so its energies are of another magnetic state. In RPBE the largest moments at the main sites are 2.05, 2.13 and 2.19 μB, unlike r²SCAN's, so its energies are of another magnetic state.", "r2SCAN": -0.04, "PBEsol": 0.032, "RPBE": -0.001}, {"member": "Fe on a site of Re", "note": "In PBEsol the largest moments at the main sites are 0, 1.17 and 0.32 μB, unlike r²SCAN's, so its energies are of another magnetic state. In RPBE the largest moments at the main sites are 1.14, 1.67 and 1.46 μB, unlike r²SCAN's, so its energies are of another magnetic state.", "r2SCAN": -0.002, "PBEsol": 0.086, "RPBE": 0.049}, {"member": "Co on a site of Re", "r2SCAN": 0.082, "PBEsol": 0.085, "RPBE": 0.075}, {"member": "Ni on a site of Re", "r2SCAN": 0.087, "PBEsol": 0.094, "RPBE": 0.079}, {"member": "Cu on a site of Re", "r2SCAN": 0.056, "PBEsol": 0.067, "RPBE": 0.048}, {"member": "Zn on a site of Re", "note": "The two farthest sites differ by 0.026 eV, or 19% of the largest energy near the fault, so the reference is that uncertain.", "r2SCAN": 0.005, "PBEsol": 0.015, "RPBE": -0.004}, {"member": "Ga on a site of Re", "note": "The two farthest sites differ by 0.035 eV, or 20% of the largest energy near the fault, so the reference is that uncertain.", "r2SCAN": -0.002, "PBEsol": -0.007, "RPBE": -0.017}, {"member": "Ge on a site of Re", "note": "The two farthest sites differ by 0.045 eV, or 16% of the largest energy near the fault, so the reference is that uncertain.", "r2SCAN": 0.021, "PBEsol": -0.006, "RPBE": -0.008}, {"member": "As on a site of Re", "note": "The two farthest sites differ by 0.052 eV, or 14% of the largest energy near the fault, so the reference is that uncertain.", "r2SCAN": 0.033, "PBEsol": -0.016, "RPBE": -0.013}, {"member": "Se on a site of Re", "note": "The two farthest sites differ by 0.056 eV, or 18% of the largest energy near the fault, so the reference is that uncertain.", "r2SCAN": -0.017, "PBEsol": -0.068, "RPBE": -0.074}, {"member": "Y on a site of Re", "r2SCAN": -0.497, "PBEsol": -0.438, "RPBE": -0.446}, {"member": "Zr on a site of Re", "r2SCAN": -0.361, "PBEsol": -0.313, "RPBE": -0.314}, {"member": "Nb on a site of Re", "note": "r²SCAN in VASP gave no result, as its run crashed, or ran out of time or memory.", "r2SCAN": -0.216, "PBEsol": -0.183, "RPBE": -0.183}, {"member": "Mo on a site of Re", "r2SCAN": -0.09, "PBEsol": -0.075, "RPBE": -0.075}, {"member": "Ru on a site of Re", "r2SCAN": 0.062, "PBEsol": 0.06, "RPBE": 0.055}, {"member": "Rh on a site of Re", "r2SCAN": 0.095, "PBEsol": 0.094, "RPBE": 0.084}, {"member": "Pd on a site of Re", "r2SCAN": 0.088, "PBEsol": 0.095, "RPBE": 0.077}, {"member": "Ag on a site of Re", "r2SCAN": 0.026, "PBEsol": 0.044, "RPBE": 0.019}, {"member": "Cd on a site of Re", "note": "The two farthest sites differ by 0.020 eV, or 37% of the largest energy near the fault, so the reference is that uncertain.", "r2SCAN": -0.054, "PBEsol": -0.031, "RPBE": -0.058}, {"member": "In on a site of Re", "note": "The two farthest sites differ by 0.030 eV, or 33% of the largest energy near the fault, so the reference is that uncertain.", "r2SCAN": -0.087, "PBEsol": -0.074, "RPBE": -0.092}, {"member": "Sn on a site of Re", "note": "The two farthest sites differ by 0.040 eV, or 30% of the largest energy near the fault, so the reference is that uncertain.", "r2SCAN": -0.079, "PBEsol": -0.086, "RPBE": -0.093}, {"member": "Sb on a site of Re", "note": "The two farthest sites differ by 0.049 eV, or 28% of the largest energy near the fault, so the reference is that uncertain.", "r2SCAN": -0.062, "PBEsol": -0.089, "RPBE": -0.088}, {"member": "Te on a site of Re", "note": "The two farthest sites differ by 0.055 eV, or 27% of the largest energy near the fault, so the reference is that uncertain.", "r2SCAN": -0.058, "PBEsol": -0.102, "RPBE": -0.097}, {"member": "La on a site of Re", "note": "The two farthest sites differ by 0.042 eV, or 9% of the largest energy near the fault, so the reference is that uncertain.", "r2SCAN": -0.394, "PBEsol": -0.348, "RPBE": -0.379}, {"member": "Hf on a site of Re", "r2SCAN": -0.336, "PBEsol": -0.289, "RPBE": -0.293}, {"member": "Ta on a site of Re", "r2SCAN": -0.214, "PBEsol": -0.183, "RPBE": -0.184}, {"member": "W on a site of Re", "r2SCAN": -0.097, "PBEsol": -0.082, "RPBE": -0.083}, {"member": "Os on a site of Re", "r2SCAN": 0.07, "PBEsol": 0.063, "RPBE": 0.061}, {"member": "Ir on a site of Re", "r2SCAN": 0.117, "PBEsol": 0.108, "RPBE": 0.102}, {"member": "Pt on a site of Re", "r2SCAN": 0.134, "PBEsol": 0.126, "RPBE": 0.115}, {"member": "Au on a site of Re", "r2SCAN": 0.101, "PBEsol": 0.099, "RPBE": 0.081}, {"member": "Pb on a site of Re", "note": "The two farthest sites differ by 0.039 eV, or 28% of the largest energy near the fault, so the reference is that uncertain.", "r2SCAN": -0.087, "PBEsol": -0.101, "RPBE": -0.112}, {"member": "Bi on a site of Re", "note": "The two farthest sites differ by 0.048 eV, or 26% of the largest energy near the fault, so the reference is that uncertain.", "r2SCAN": -0.108, "PBEsol": -0.134, "RPBE": -0.137}], "agreement": {"margin": 0.01, "all methods": {"on_each_member's_sign": {"agree": 39, "disagree": 2, "too_close_to_tell": 5}, "on_each_pair's_order": {"agree": 903, "disagree": 42, "too_close_to_tell": 90}}, "PBEsol against r2SCAN": {"on_each_member's_sign": {"agree": 39, "disagree": 2, "too_close_to_tell": 5}, "on_each_pair's_order": {"agree": 907, "disagree": 40, "too_close_to_tell": 88}, "mean_difference": 0.0115, "mean_absolute_difference_as_percent_of_the_mean_size": 22.6, "mean_absolute_difference_in_changes_between_members_as_percent_of_their_mean_size": 22.3}, "RPBE against r2SCAN": {"on_each_member's_sign": {"agree": 39, "disagree": 1, "too_close_to_tell": 6}, "on_each_pair's_order": {"agree": 920, "disagree": 26, "too_close_to_tell": 89}, "mean_difference": 0.00137, "mean_absolute_difference_as_percent_of_the_mean_size": 19.7, "mean_absolute_difference_in_changes_between_members_as_percent_of_their_mean_size": 19.4}}}]}